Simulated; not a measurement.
{"formula": "La2MgPt4Sb3", "space_group": "P-4m2", "property": "relaxed structure and formation energy", "method": {"name": "r²SCAN", "program": "our DFT code", "known_error": "On compounds other than oxides and halides in our tests, it missed measured formation enthalpies by 0.06 eV per atom and volumes by 1.6% on average. Its competing phases and elements may have used any of our builds. Put on one zero, their energies agreed within 0.13 meV per atom in nine of ten, but about one magnetic run in fifty ended in another state."}, "notes": ["A learned potential took the relaxation's first steps, and DFT finished it. No distortion of lower symmetry was looked for, except any that an order of spins or orbitals brings, so the crystal may be unstable against one.", "The values with spin–orbit coupling rest on a further run, with no atom moved. All the others leave it out. In our tests on six compounds, our DFT code and VASP differed by 0.01 eV per atom on average in the coupling's effect on the formation energy.", "The hull is built from a list of measured and predicted phases of these elements, in the same method. Most of those were relaxed by a learned potential and then loosely by DFT, which in a few left the potential's cell as it was.", "In our tests the cohesive energies of 22 transition metals missed by 0.4 eV per atom on average, and a compound carries its elements' errors in proportion.", "The states at the Fermi level are averaged over about 0.1 eV.", "A label such as Pt1 counts that element's sites, in the structure's order.", "Our list of phases has no other structure of this formula, so none was compared."], "values": {"formation_energy_eV_per_atom": -1.036, "energy_above_hull_meV_per_atom": 49, "cohesive_energy_eV_per_atom": 5.03, "band_gap_eV": 0.0, "states_at_fermi_level_per_eV_per_atom": 0.46, "unenhanced_sommerfeld_coefficient_mJ_per_K2_per_mol_of_atoms": 1.08, "density_g_per_cm3": 10.76, "volume_Å3_per_atom": 22.34, "magnetic_order": "none", "formation_energy_with_spin_orbit_eV_per_atom": -1.006, "band_gap_with_spin_orbit_eV": 0.0, "states_at_fermi_level_with_spin_orbit_per_eV_per_atom": 0.48, "dimensions_of_bonding": 3, "is_polar": false, "nearest_neighbours_Å": {"Pt–Sb": 2.59, "Mg–Pt": 2.66, "La–Sb": 3.41}, "neighbours": {"La": "6 Sb (4 at 3.41 and 2 at 3.65 Å), 8 Pt (4 at 3.41 and 4 at 3.54 Å) and 2 Mg at 3.65 Å [1 more Sb at 3.96 Å]", "Mg": "4 Pt at 2.66 Å, 4 Sb at 3.22 Å and 4 La at 3.65 Å [distorted cuboctahedron]", "Pt1 and Pt2": "4 Sb at 2.68 Å, 4 Pt at 3.22 Å and 4 La at 3.41 Å", "Pt3": "3 Sb (1 at 2.59 and 2 at 2.66 Å), 2 Mg at 2.66 Å and 4 La at 3.54 Å", "Sb1": "4 Pt at 2.66 Å, 4 Mg at 3.22 Å and 4 La at 3.65 Å [distorted cuboctahedron]", "Sb2": "5 Pt (1 at 2.59 and 4 at 2.68 Å) and 4 La at 3.41 Å [1 more La at 3.96 Å]"}, "lowest_mixture_of_other_formulas": [{"formula": "LaPtSb", "space_group": "P6_3mc", "share_of_atoms": 0.567, "formation_energy_eV_per_atom": -1.339, "structure_is_by_analogy": true}, {"formula": "MgPt", "space_group": "P4/mmm", "share_of_atoms": 0.2, "formation_energy_eV_per_atom": -0.912, "structure_is_by_analogy": true}, {"formula": "PtSb2", "space_group": "Pa-3", "share_of_atoms": 0.167, "formation_energy_eV_per_atom": -0.53, "structure_is_from": "the Materials Project"}, {"formula": "LaPt5", "space_group": "P6/mmm", "share_of_atoms": 0.067, "formation_energy_eV_per_atom": -0.83, "structure_is_from": "the Materials Project"}], "energy_above_that_mixture_meV_per_atom": 49}, "structure": {"cell": {"a": 4.549, "c": 10.794}, "sites": [["La", "2g", 0, 0.5, 0.2645], ["Mg", "1a", 0, 0, 0], ["Pt", "1c", 0.5, 0.5, 0.5], ["Pt", "1d", 0, 0, 0.5], ["Pt", "2g", 0, 0.5, 0.8714], ["Sb", "1b", 0.5, 0.5, 0], ["Sb", "2g", 0, 0.5, 0.6316]], "relaxed_in": "r²SCAN", "before_relaxation": {"source": "a calculated one from the Alexandria database", "space_group": "P-4m2", "cell": {"a": 4.553, "c": 10.934}, "sites": [["La", "2g", 0, 0.5, 0.265], ["Mg", "1a", 0, 0, 0], ["Pt", "1c", 0.5, 0.5, 0.5], ["Pt", "1d", 0, 0, 0.5], ["Pt", "2g", 0, 0.5, 0.8706], ["Sb", "1b", 0.5, 0.5, 0], ["Sb", "2g", 0, 0.5, 0.6327]]}}, "notes_on_the_results": {"notes": ["The formation energy is relative to double hcp La, hcp Mg, fcc Pt and rhombohedral Sb.", "No lower state came from starting with parallel or opposed spins."]}, "run_times": {"relaxation_and_ground_state": ["The learned potential PET-MAD, first guess at the structure, which DFT may not use (10 atoms): 15 s on 4 vCPUs (AMD EPYC).", "Our DFT code, r²SCAN single point, 9 runs: from 11 s (10 atoms, 144 k-points, light settings) to 58 s (20 atoms, 72 k-points, spin-polarised, light settings) on 4 vCPUs (AMD EPYC), summing to 4.8 min.", "Our DFT code, r²SCAN single point, 2 runs (20 atoms, 72 k-points, spin-polarised, light settings): 22 to 26 s each on 16 vCPUs (AMD EPYC).", "Our DFT code, r²SCAN relaxation (10 atoms, 196 k-points, 6 steps): 17 s on 16 vCPUs (AMD EPYC).", "Our DFT code, r²SCAN single point with band energies (10 atoms, 196 k-points, bands at 121 k-points): 16 s on 16 vCPUs (AMD EPYC).", "Our DFT code, r²SCAN single point with density of states (10 atoms, 147 k-points, 1,176-point k-mesh for the density of states): 15 s on 16 vCPUs (AMD EPYC).", "Our DFT code, r²SCAN+SOC single point with density of states (10 atoms, 147 k-points, 1,176-point k-mesh for the density of states): 47 s on 16 vCPUs (AMD EPYC).", "Together these used 58 vCPU-minutes."]}}